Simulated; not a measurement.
{"formula": "C16H13FO2S", "space_group": "P-1", "property": "spin–orbit splittings at the band edges", "method": {"name": "r²SCAN with spin–orbit coupling", "program": "dft", "known_error": "In our tests on 11 semiconductors with no atom heavier than tellurium, r²SCAN's split-off energies were typically 5% under the measured ones (in Carrier and Wei, arXiv:cond-mat/0403409), while its gaps are usually too narrow, and its spin splittings have had only one test against measurement (Sakano et al., arXiv:1205.3005)."}, "notes": ["The bands, and so the gap, were made self-consistent with spin–orbit coupling, with no atom moved.", "The crystal has an inversion, which with time reversal keeps every level twofold, so no band's spins are split.", "Coordinates of k are in the reciprocal axes of the conventional cell.", "The remaining notes are on the crystal's structure and ground state.", "In a crystal of molecules, the gap in r²SCAN+rVV10 was typically 35 to 45% narrower than by G₀W₀ in our tests."], "structure": {"cell": {"a": 7.789, "b": 7.96, "c": 11.178, "alpha": 79.55, "beta": 83.98, "gamma": 68.35}, "sites": [["C", "2i", 0.0077, 0.2216, 0.0127], ["C", "2i", 0.022, 0.2026, 0.7891], ["C", "2i", 0.0448, 0.1888, 0.3333], ["C", "2i", 0.0415, 0.7275, 0.3276], ["C", "2i", 0.0636, 0.7069, 0.1129], ["C", "2i", 0.1946, 0.5655, 0.3493], ["C", "2i", 0.2168, 0.5447, 0.135], ["C", "2i", 0.252, 0.5657, 0.5737], ["C", "2i", 0.2613, 0.4908, 0.4705], ["C", "2i", 0.282, 0.4743, 0.2508], ["C", "2i", 0.3409, 0.4182, 0.6674], ["C", "2i", 0.3764, 0.4023, 0.7897], ["C", "2i", 0.4006, 0.2609, 0.6118], ["C", "2i", 0.4708, 0.9285, 0.208], ["C", "2i", 0.4708, 0.2279, 0.8472], ["C", "2i", 0.4934, 0.0869, 0.6704], ["H", "2i", 0.0183, 0.2974, 0.2551], ["H", "2i", 0.0333, 0.2028, 0.5975], ["H", "2i", 0.059, 0.3172, 0.043], ["H", "2i", 0.1014, 0.7944, 0.9213], ["H", "2i", 0.105, 0.0541, 0.3053], ["H", "2i", 0.1208, 0.0897, 0.0162], ["H", "2i", 0.1352, 0.2051, 0.3948], ["H", "2i", 0.1424, 0.0779, 0.8024], ["H", "2i", 0.2876, 0.4734, 0.0598], ["H", "2i", 0.3377, 0.5197, 0.836], ["H", "2i", 0.4037, 0.3511, 0.2661], ["H", "2i", 0.4001, 0.0601, 0.1549], ["H", "2i", 0.4687, 0.0318, 0.3747], ["O", "2i", 0.2871, 0.8202, 0.6786], ["O", "2i", 0.3509, 0.3047, 0.4931], ["S", "2i", 0.1714, 0.8, 0.5872], ["F", "2i", 0.4886, 0.7932, 0.0346]], "relaxed_in": "r²SCAN+rVV10", "starting_structure": "a measured one from the Crystallography Open Database"}, "values": {"r²SCAN_gap_without_the_coupling_eV": 2.85, "r²SCAN_gap_with_the_coupling_eV": 2.85, "valence_top_at": "zone-boundary point k = (0.5, 0.5, 0.5)", "conduction_bottom_at": "zone-boundary point k = (0.5, 0, 0)", "valence_spin_splitting_meV": 0, "valence_spin_splitting_coefficient_α_eV_Å": 0, "conduction_spin_splitting_meV": 0, "conduction_spin_splitting_coefficient_α_eV_Å": 0}, "ground_state": {"method": "r²SCAN+rVV10", "program": "dft", "energy_above_hull_meV_per_atom": 227, "magnetic_order": "none"}, "notes_on_the_results": {"notes": ["Without the coupling, neither edge is a threefold level that lies clear of the other bands, so no split-off energy is given.", "The remaining notes are on the crystal's structure and ground state.", "Its volume ends 5% smaller than in the measured structure from which it began. The calculation leaves out thermal and zero-point expansion."]}, "run_times": {"this_property": ["r²SCAN single point, 2 runs (66 atoms): 14 s (75 k-points) and 15 s (18 k-points) on 16 vCPUs.", "r²SCAN single point with band energies, 3 runs (66 atoms, 18 k-points): from 14 s (bands at 30 k-points) to 53 s (bands at 88 k-points) on 16 vCPUs, summing to 1.9 min.", "r²SCAN+SOC single point with band energies (66 atoms, 18 k-points, with a search for the band edges over many further k-points): 34 s on 16 vCPUs (Intel Xeon).", "Together these used 48 vCPU-minutes."]}}